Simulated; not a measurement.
{"formula": "YOF", "space_group": "Pbca", "property": "refractive index and optical absorption", "method": {"name": "r²SCAN by independent particles, moved to HSE06's gap, without excitons, local fields, phonons or spin–orbit coupling", "program": "dft", "known_error": "In our tests on 54 crystals with direct gaps over 1.2 eV, it missed the refractive index measured below the gap by 3% on average, while Abbe numbers were about a quarter too high, and absorption near the edge was often only half the measured."}, "notes": ["The onsets share the error of HSE06's gap. In our tests on 19 crystals other than halides to which it gave over 6 eV, HSE06 missed the measured gap, mostly an edge of absorption, by 0.65 eV on average, and was usually too narrow.", "The remaining notes are on the crystal's structure and ground state.", "The gap in r²SCAN is typically 20 to 30% too narrow, by our tests."], "values": {"refractive_index_at_long_wavelengths": 1.77, "electronic_permittivity": 3.14, "refractive_index_at_589_nm": 1.79, "refractive_index_at_589_nm_by_polarisation": {"along a": 1.79, "along b": 1.78, "along c": 1.8}, "birefringence_at_long_wavelengths": 0.022, "birefringence_at_589_nm": 0.024, "abbe_number": 58, "onset_of_direct_absorption_at_1_per_μm_eV": 6.97, "onset_above_band_gap_eV": 0.34, "onset_of_direct_absorption_at_10_per_μm_eV": 7.4, "direct_absorption_at_589_nm_per_μm": 0, "efficiency_of_an_ideal_solar_cell_0.5_μm_thick_by_direct_absorption_percent": 0.0}, "measured": ["Measured on YOF (orthorhombic): refractive index 1.76 (at 589 nm)."], "structure": {"cell": {"a": 5.427, "b": 10.813, "c": 10.738}, "sites": [["Y", "8c", 0.2115, 0.0139, 0.1257], ["Y", "8c", 0.2407, 0.2367, 0.3758], ["O", "8c", 0.0078, 0.6321, 0.5048], ["O", "8c", 0.019, 0.625, 0.2419], ["F", "8c", 0.0084, 0.6161, 0.9922], ["F", "8c", 0.0118, 0.1253, 0.742]], "relaxed_in": "r²SCAN", "starting_structure": "a calculated one from the Open Quantum Materials Database"}, "ground_state": {"method": "r²SCAN", "program": "dft", "energy_above_hull_meV_per_atom": 23, "magnetic_order": "none"}, "notes_on_the_results": {"notes": ["Every transition is moved up by 1.15 eV, which makes the least direct gap 6.63 eV, as in HSE06. That is also its band gap.", "The transition across r²SCAN's least direct gap, at Γ, is forbidden or nearly so: its Kane energy 2|p|²/m is under 0.01 eV. The first transition at that point whose mean Kane energy is 1 eV or more lies 0.66 eV higher.", "Direct absorption that is under 1 per μm, but can still matter in a thick piece, begins at the least direct gap of 6.63 eV.", "Some polarisation reaches 1 per μm at 6.92 eV, and at 7.27 eV all of them do, a spread of 0.36 eV. By axis, it is first reached at 6.92 eV along a, 7.27 eV along b and 6.92 eV along c.", "Up to 14 eV, the mean ε₂, smoothed, has peaks of 4.6 at 10.7 eV and 5.2 at 12.1 eV.", "The remaining notes are on the crystal's structure and ground state.", "The crystal lies 23 meV per atom above another structure of this formula, a measured one (COD 2106385) in space group R-3m."]}, "run_times": {"this_property": ["HSE06 single point with band energies (48 atoms, 8 k-points, bands at 4 k-points): 54 s on 16 vCPUs (AMD EPYC).", "r²SCAN single point with independent-particle optics, 2 runs (48 atoms, 45 k-points): 30 s (1 k-point for the optics, 168 empty bands) and 12 min (217 empty bands) on 16 vCPUs (AMD EPYC).", "Together these used 3.5 vCPU-hours."]}}